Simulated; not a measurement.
{"formula": "La2PtAu3", "space_group": "Pmm2", "property": "plasma frequency and Fermi velocity", "method": {"name": "r²SCAN", "program": "The DFT code and BoltzTraP2 26.3.1", "known_error": "In our tests on 28 metals, its plasma frequencies missed the measured ones by 13% in the median and were mostly too high, most of all in the magnets Fe and FeSn, at 1.7 and 2.6 times the measured."}, "notes": ["BoltzTraP2 interpolated the bands from 252 irreducible k-points. The sums over the Fermi surface are at 300 K, without spin–orbit coupling. The plasma frequency is Drude's, unscreened. All electrons are taken to have one mean free path λ, which isn't calculated. Correlations that make electrons heavier are left out."], "structure": {"cell": {"a": 3.79, "b": 4.385, "c": 8.716}, "sites": [["La", "1a", 0, 0, 0], ["La", "1b", 0, 0.5, 0.4708], ["Pt", "1c", 0.5, 0, 0.3405], ["Au", "1c", 0.5, 0, 0.6496], ["Au", "1d", 0.5, 0.5, 0.1508], ["Au", "1d", 0.5, 0.5, 0.8352]], "relaxed_in": "r²SCAN", "starting_structure": "a calculated one from the Alexandria database"}, "values": {"plasma_frequency_eV": 4.43, "rms_fermi_velocity_1e5_m_per_s": 5.54, "resistivity_times_mean_free_path_1e-16_ohm_m2": 14.8, "lowest_plasma_frequency_eV": 3.79, "highest_plasma_frequency_eV": 4.89, "resistivity_times_mean_free_path_along_best_axis_1e-16_ohm_m2": 12.6, "resistivity_times_mean_free_path_along_worst_axis_1e-16_ohm_m2": 19.6}, "ground_state": {"method": "r²SCAN", "program": "dft", "energy_above_hull_meV_per_atom": 27, "magnetic_order": "none"}, "notes_on_the_results": {"notes": ["The plasma frequency is 4.89 eV along c, 4.54 along b and 3.79 along a, with a root mean square of 4.43. On their own k-mesh, these sums have 0.59 states per eV and atom at the Fermi level.", "The resistivity times λ is 12.6 × 10⁻¹⁶ Ω m² along c, 13.8 along b and 19.6 along a, with a harmonic mean of 14.8."]}, "run_times": {"this_property": ["r²SCAN single point with band energies (6 atoms, 336 k-points, bands at 100 k-points): 28 s on 4 vCPUs (AMD EPYC).", "r²SCAN single point with band energies, 2 runs (6 atoms, 336 k-points): 12 s (bands at 252 k-points) and 14 s (bands at 320 k-points) on 16 vCPUs (AMD EPYC).", "BoltzTraP2, band interpolation and Boltzmann transport, 2 runs (6 atoms, 5 bands): 6 s (100 irreducible k-points) and 7 s (252 irreducible k-points) on 4 vCPUs (AMD EPYC).", "Together these used 9.7 vCPU-minutes."]}}